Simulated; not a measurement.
{"formula": "La2Pd4Al3", "space_group": "Cmce", "property": "optical response and colour of a metal", "method": {"name": "r²SCAN", "program": "dft", "known_error": "In our tests on 21 metals, its reflectance near 633 nm missed the measured one by 4 percentage points in the median, but by 19 to 28 in copper, TiN and AuAl₂, and in an earlier test by 38 in VN."}, "notes": ["The spectrum is that of independent particles, without local fields or spin–orbit coupling. The free electrons' damping isn't calculated, but taken as 0.1 eV. The transitions between bands are smeared by 0.1 eV, and their lifetimes, which would smooth peaks and dips, are left out.", "A reflectance is a flat surface's at normal incidence, and the colour is that of its mirror reflection in daylight. They and ε are means over polarisations. The film is free-standing and has that mean ε, and the sunlight is AM1.5G. The sphere is far smaller than the wavelength, and a value for a range is a mean over photon energy.", "r²SCAN misplaces the f levels of La, so the transitions from or to them are unreliable.", "The lowest plasmon is taken as the first energy at which ε₁ rises through zero with an ε₂ under 2, or under 5 if that zero is sharp. The strongest peak of energy loss can lie far higher. Over 8 eV ε₁ often grazes zero, so the plasmon can be many eV wide, and another zero could have counted. Its energy hasn't been tested against measurement."], "structure": {"cell": {"a": 5.771, "b": 16.048, "c": 7.498}, "sites": [["La", "8f", 0, 0.1072, 0.4175], ["Pd", "8e", 0.25, 0.432, 0.25], ["Pd", "8f", 0, 0.1826, 0.0172], ["Al", "4a", 0, 0, 0], ["Al", "8e", 0.25, 0.2694, 0.25]], "relaxed_in": "r²SCAN", "starting_structure": "a calculated one from the Alexandria database"}, "values": {"unscreened_plasma_energy_of_free_electrons_eV": 2.43, "least_unscreened_plasma_energy_over_polarisations_eV": 2.24, "polarisation_of_plasmon_and_onset": "along a", "lowest_plasmon_eV": 12.88, "interband_onset_eV": null, "reflectance_percent": {"450 nm": 47, "550 nm": 51, "633 nm": 54, "650 nm": 55}, "permittivity_at_633_nm": {"ε1": -2.9, "ε2": 16}, "interband_ε2": {"0.5 eV": 86, "0.75 eV": 54, "1 eV": 40, "1.25 eV": 30, "1.5 eV": 24, "2 eV": 16, "3 eV": 11, "5 eV": 8.1}, "plasmonic_quality_−ε1/ε2_at_633_nm": 0.18, "colour_CIELAB": {"L*": 77, "a*": 1, "b*": 4, "C*": 4}, "sunlight_absorbed_by_an_opaque_piece_percent": 41, "daylight_through_a_10_nm_film_percent": 29, "width_of_hyperbolic_range_eV": 0.0, "absorption_of_a_small_sphere_in_water_um2_per_um3": {"400 to 700 nm": 19, "700 to 1350 nm": 5.5}, "mean_interband_ε2_from_800_to_2500_nm": 44}, "ground_state": {"method": "r²SCAN", "program": "dft", "energy_above_hull_meV_per_atom": 30, "magnetic_order": "none"}, "notes_on_the_results": {"notes": ["The free electrons' plasma energy is 2.43 eV (2.6 along a, 2.2 along b and 2.4 along c). The plasmon is given for light polarised along a, where the crystal conducts best. That polarisation's ε₁ first rises through zero at 4.18 eV, but with an ε₂ of 8.3 that is too damped to count as a plasmon. The lowest zero that is sharp, or has little loss, is the plasmon at 12.88 eV.", "For light polarised along a, the ε₂ of the transitions between bands is already over 1 at 0.3 eV, the lowest energy that is looked at, so no onset is given. A clear window, in which it stays under 1 just above the plasmon, is looked for only where the plasmon lies under 5 eV.", "At 633 nm, depending on the polarisation, it reflects 56% along a, 53% along b and 54% along c, a contrast of 3 points.", "The absorption of a small sphere of it in water has no strong, clear peak between 0.5 and 5 eV, but rises to 62 μm² per μm³ by 5 eV. The sphere's plasmon needs ε₁ near −3.5 and a small ε₂.", "From 3.83 eV to 4.68 eV, ε₁ is negative for one polarisation and positive for another, and that is the widest of several such stretches. But to count as hyperbolic it has to be larger in size than ε₂ in both, and no such range is 0.05 eV wide. Within that stretch it comes nearest at 4.28 eV, where ε is −0.28 + 8.8i along a, 1.2 + 8.3i along b and −1.3 + 9.5i along c."]}, "run_times": {"this_property": ["r²SCAN single point with independent-particle optics (18 atoms, 200 k-points, 100-point k-mesh for the optics, 293 bands, k·p interpolation between the k-points): 87 s on 16 vCPUs (AMD EPYC)."]}}